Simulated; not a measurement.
{"material": "Ag(001) on RuO₂(100) (rutile structure)", "family": "metal films on metallic oxides", "design": {"metal": "Ag(001)", "substrate": "RuO2(100)"}, "interface": "Ag(001) on RuO₂(100) (rutile structure)", "metal_structure": "fcc", "model": "A clean film on a clean face, at 0 K. It is strained to a common cell with at least six of its atoms to a layer, and never to a smaller one or a multiple of that, even where the two lattices match, so it usually meets the face at many different sites. The work of adhesion is the work to part them, or twice the metal's surface energy if that is less. The contact angle follows from it by the Young–Dupré equation.", "method": "r²SCAN+rVV10 with PAW at 450 eV, in the DFT code. The learned potential PET-MAD searched for the face's reconstruction and the film's placing, and DFT relaxed the lowest that it found, with the ceramic's lower half held and the film's outer layers rigid. There is no dipole correction. Each material's crystal and surface energy, and an insulator's band edges, were calculated once beforehand, and aren't among this design's timed runs.", "check_against_measurements": {"summary": "No measurement of wetting was found for these crystals, so the values are unchecked. On insulating oxides and halides, the same method's changes were 0.73 J/m² off, against 0.84 for predicting none.", "properties": {}}, "caution": "Some of these results are doubtful; see the notes after them.", "work_of_adhesion_J_per_m2": 1.19, "work_to_part_J_per_m2": 1.19, "work_to_part_before_sides_relax_J_per_m2": 1.41, "work_to_part_by_PET_MAD_J_per_m2": 0.86, "given_back_as_sides_relax_J_per_m2": {"film": 0.03, "ceramic": 0.19}, "contact_angle_degrees": 94, "metal_surface_energy_J_per_m2": 1.29, "ceramic_surface_energy_mean_of_both_faces_J_per_m2": 2.04, "first_layer_above_highest_ceramic_atom_angstrom": 1.82, "first_layer_to_nearest_ceramic_atom": {"Ag–O": {"least_angstrom": 2.19, "mean_angstrom": 2.44, "film_atoms": 10, "film_atoms_near_the_least": 8, "near_means_within_angstrom": 0.35}, "Ag–Ru": {"least_angstrom": 3.01, "mean_angstrom": 3.33, "film_atoms": 10, "film_atoms_near_the_least": 5, "near_means_within_angstrom": 0.35}}, "in_the_top_angstrom_of_a_cell_of_the_bare_face": "1 O and 1 Ru", "area_angstrom2": 83.2, "film_principal_strains": [0.0218, -0.0196], "angle_as_laid_between_film_shortest_in_plane_bond_and_face_shortest_repeat_degrees": 17.7, "k_mesh": [3, 3, 1], "crystals": ["RuO₂ is indexed in P42/mnm, with a = 4.467 Å, c = 3.104 Å, as DFT relaxed it. It started from the Crystallography Open Database's entry 9007541, which PET-MAD relaxed first."], "structure_relaxed_by_PET_MAD": {"cell_angstrom": [[-8.934, 0.0, 0.0], [0.0, -9.311, 0.0], [0.0, 0.0, 27.804]], "elements": ["O", "O", "O", "O", "O", "O", "Ru", "Ru", "Ru", "Ru", "Ru", "Ru", "O", "O", "O", "O", "O", "O", "O", "O", "O", "O", "O", "O", "Ru", "Ru", "Ru", "Ru", "Ru", "Ru", "O", "O", "O", "O", "O", "O", "O", "O", "O", "O", "O", "O", "Ru", "Ru", "Ru", "Ru", "Ru", "Ru", "O", "O", "O", "O", "O", "O", "O", "O", "O", "O", "O", "O", "Ru", "Ru", "Ru", "Ru", "Ru", "Ru", "O", "O", "O", "O", "O", "O", "Ag", "Ag", "Ag", "Ag", "Ag", "Ag", "Ag", "Ag", "Ag", "Ag", "Ag", "Ag", "Ag", "Ag", "Ag", "Ag", "Ag", "Ag", "Ag", "Ag", "Ag", "Ag", "Ag", "Ag", "Ag", "Ag", "Ag", "Ag", "Ag", "Ag", "Ag", "Ag", "Ag", "Ag", "Ag", "Ag", "Ag", "Ag", "Ag", "Ag"], "positions_angstrom": [[-2.852, -6.206, 5.5], [-7.319, -6.206, 5.5], [-2.852, -3.102, 5.5], [-7.319, -3.102, 5.5], [-2.852, -9.31, 5.5], [-7.319, -9.31, 5.5], [-2.308, -4.654, 6.453], [-6.775, -4.654, 6.453], [-2.308, -1.551, 6.453], [-6.775, -1.551, 6.453], [-2.308, -7.758, 6.453], [-6.775, -7.758, 6.453], [-1.327, -6.207, 7.292], [-5.794, -6.207, 7.292], [-1.327, -3.103, 7.292], [-5.794, -3.103, 7.292], [-1.327, -9.311, 7.292], [-5.794, -9.311, 7.292], [-3.598, -4.655, 7.823], [-8.065, -4.655, 7.823], [-3.598, -1.552, 7.823], [-8.065, -1.552, 7.823], [-3.598, -7.759, 7.823], [-8.065, -7.759, 7.823], [0.0, -6.207, 8.686], [-4.467, -6.207, 8.686], [0.0, -3.104, 8.686], [-4.467, -3.104, 8.686], [0.0, -9.311, 8.686], [-4.467, -9.311, 8.686], [-0.869, -4.656, 9.564], [-5.336, -4.656, 9.564], [-0.869, -1.552, 9.564], [-5.336, -1.552, 9.564], [-0.869, -7.76, 9.564], [-5.336, -7.76, 9.564], [-3.112, -6.203, 10.087], [-7.575, -6.217, 10.076], [-3.111, -3.101, 10.088], [-7.574, -3.111, 10.073], [-3.113, 0.001, 10.088], [-7.573, -0.002, 10.074], [-2.232, -4.65, 10.963], [-6.7, -4.666, 10.945], [-2.233, -1.547, 10.962], [-6.696, -1.558, 10.941], [-2.237, -7.756, 10.962], [-6.698, -7.765, 10.952], [-1.389, -6.212, 11.849], [-5.846, -6.204, 11.841], [-1.377, -3.101, 11.849], [-5.853, -3.109, 11.836], [-1.381, -9.313, 11.858], [-5.844, -9.313, 11.825], [-3.586, -4.63, 12.372], [-8.075, -4.7, 12.321], [-3.598, -1.539, 12.366], [-8.057, -1.577, 12.315], [-3.603, -7.735, 12.356], [-8.066, -7.79, 12.345], [-0.052, -6.251, 13.156], [-4.52, -6.177, 13.162], [-0.019, -3.14, 13.129], [-4.533, -3.084, 13.16], [-0.028, -9.355, 13.149], [-4.53, -9.29, 13.156], [-0.665, -4.685, 14.158], [-5.19, -4.606, 14.243], [-0.53, -1.611, 14.267], [-5.25, -1.525, 14.151], [-0.685, -7.834, 14.241], [-5.192, -7.724, 14.146], [-11.995, -6.237, 16.156], [-9.344, -5.262, 16.239], [-6.677, -4.424, 16.015], [-12.898, -3.532, 16.13], [-11.122, -8.927, 16.005], [-8.388, -8.048, 16.131], [-5.759, -7.196, 16.186], [-10.352, -2.436, 16.139], [-7.52, -10.892, 16.025], [-13.729, -10.013, 16.176], [-13.804, -5.327, 18.194], [-11.12, -4.332, 18.193], [-8.415, -3.401, 18.132], [-5.765, -2.536, 18.148], [-12.881, -8.135, 18.165], [-10.214, -7.155, 18.195], [-7.531, -6.221, 18.166], [-12.006, -10.881, 18.182], [-9.327, -9.935, 18.143], [-6.654, -9.056, 18.148], [-12.001, -6.233, 20.266], [-9.321, -5.302, 20.266], [-6.64, -4.371, 20.266], [-12.894, -3.44, 20.266], [-11.107, -9.027, 20.266], [-8.427, -8.095, 20.266], [-5.747, -7.164, 20.266], [-10.214, -2.509, 20.266], [-7.534, -10.889, 20.266], [-13.788, -9.958, 20.266], [-13.788, -5.302, 22.304], [-11.107, -4.371, 22.304], [-8.427, -3.44, 22.304], [-5.747, -2.509, 22.304], [-12.894, -8.095, 22.304], [-10.214, -7.164, 22.304], [-7.534, -6.233, 22.304], [-12.001, -10.889, 22.304], [-9.321, -9.958, 22.304], [-6.64, -9.026, 22.304]]}, "structure_relaxed_by_DFT": {"cell_angstrom": [[-8.934, 0.0, 0.0], [0.0, -9.311, 0.0], [0.0, 0.0, 27.804]], "elements": ["O", "O", "O", "O", "O", "O", "Ru", "Ru", "Ru", "Ru", "Ru", "Ru", "O", "O", "O", "O", "O", "O", "O", "O", "O", "O", "O", "O", "Ru", "Ru", "Ru", "Ru", "Ru", "Ru", "O", "O", "O", "O", "O", "O", "O", "O", "O", "O", "O", "O", "Ru", "Ru", "Ru", "Ru", "Ru", "Ru", "O", "O", "O", "O", "O", "O", "O", "O", "O", "O", "O", "O", "Ru", "Ru", "Ru", "Ru", "Ru", "Ru", "O", "O", "O", "O", "O", "O", "Ag", "Ag", "Ag", "Ag", "Ag", "Ag", "Ag", "Ag", "Ag", "Ag", "Ag", "Ag", "Ag", "Ag", "Ag", "Ag", "Ag", "Ag", "Ag", "Ag", "Ag", "Ag", "Ag", "Ag", "Ag", "Ag", "Ag", "Ag", "Ag", "Ag", "Ag", "Ag", "Ag", "Ag", "Ag", "Ag", "Ag", "Ag", "Ag", "Ag"], "positions_angstrom": [[-2.852, -6.206, 5.5], [-7.319, -6.206, 5.5], [-2.852, -3.102, 5.5], [-7.319, -3.102, 5.5], [-2.852, -9.31, 5.5], [-7.319, -9.31, 5.5], [-2.308, -4.654, 6.453], [-6.775, -4.654, 6.453], [-2.308, -1.551, 6.453], [-6.775, -1.551, 6.453], [-2.308, -7.758, 6.453], [-6.775, -7.758, 6.453], [-1.327, -6.207, 7.292], [-5.794, -6.207, 7.292], [-1.327, -3.103, 7.292], [-5.794, -3.103, 7.292], [-1.327, -9.311, 7.292], [-5.794, -9.311, 7.292], [-3.598, -4.655, 7.823], [-8.065, -4.655, 7.823], [-3.598, -1.552, 7.823], [-8.065, -1.552, 7.823], [-3.598, -7.759, 7.823], [-8.065, -7.759, 7.823], [0.0, -6.207, 8.686], [-4.467, -6.207, 8.686], [0.0, -3.104, 8.686], [-4.467, -3.104, 8.686], [0.0, -9.311, 8.686], [-4.467, -9.311, 8.686], [-0.869, -4.656, 9.564], [-5.336, -4.656, 9.564], [-0.869, -1.552, 9.564], [-5.336, -1.552, 9.564], [-0.869, -7.76, 9.564], [-5.336, -7.76, 9.564], [-3.115, -6.199, 10.085], [-7.578, -6.215, 10.072], [-3.116, -3.097, 10.087], [-7.578, -3.108, 10.069], [-3.118, 0.003, 10.088], [-7.576, -0.0, 10.07], [-2.229, -4.646, 10.962], [-6.701, -4.664, 10.946], [-2.23, -1.545, 10.964], [-6.694, -1.555, 10.941], [-2.24, -7.752, 10.965], [-6.694, -7.763, 10.951], [-1.366, -6.208, 11.809], [-5.83, -6.203, 11.805], [-1.353, -3.097, 11.815], [-5.835, -3.108, 11.796], [-1.362, -9.309, 11.828], [-5.822, -9.311, 11.787], [-3.552, -4.626, 12.377], [-8.059, -4.689, 12.324], [-3.574, -1.53, 12.374], [-8.027, -1.566, 12.323], [-3.584, -7.729, 12.362], [-8.04, -7.777, 12.349], [-0.059, -6.242, 13.156], [-4.523, -6.159, 13.166], [-0.016, -3.123, 13.135], [-4.541, -3.08, 13.154], [-0.026, -9.338, 13.152], [-4.532, -9.283, 13.162], [-0.753, -4.676, 14.09], [-5.233, -4.595, 14.215], [-0.575, -1.588, 14.24], [-5.309, -1.526, 14.092], [-0.74, -7.822, 14.209], [-5.262, -7.718, 14.067], [-12.006, -6.239, 16.072], [-9.333, -5.295, 16.166], [-6.702, -4.379, 15.976], [-12.895, -3.538, 16.067], [-11.142, -8.934, 15.939], [-8.383, -8.077, 16.065], [-5.76, -7.174, 16.138], [-10.35, -2.464, 16.119], [-7.534, -10.879, 15.947], [-13.723, -10.017, 16.107], [-13.808, -5.321, 18.114], [-11.127, -4.35, 18.111], [-8.42, -3.407, 18.058], [-5.778, -2.531, 18.069], [-12.881, -8.129, 18.084], [-10.222, -7.167, 18.108], [-7.537, -6.224, 18.094], [-12.016, -10.881, 18.112], [-9.331, -9.939, 18.069], [-6.66, -9.058, 18.071], [-12.009, -6.233, 20.157], [-9.329, -5.302, 20.157], [-6.649, -4.371, 20.157], [-12.902, -3.44, 20.157], [-11.116, -9.027, 20.157], [-8.435, -8.096, 20.157], [-5.755, -7.164, 20.157], [-10.222, -2.509, 20.157], [-7.542, -10.889, 20.157], [-13.796, -9.958, 20.157], [-13.796, -5.302, 22.195], [-11.116, -4.371, 22.195], [-8.436, -3.44, 22.195], [-5.755, -2.509, 22.195], [-12.902, -8.096, 22.195], [-10.222, -7.164, 22.195], [-7.542, -6.233, 22.195], [-12.009, -10.889, 22.195], [-9.329, -9.958, 22.195], [-6.649, -9.027, 22.195]]}, "notes_on_the_results": {"known_limit": "There is no Hubbard U, and no spin unless the metal is a magnet, so the oxide's metal ions at the cut face may be poorly described. "}, "run_times": ["search of a film's placings with PET-MAD (112 atoms): 59 s on 16 vCPUs (AMD EPYC).", "r²SCAN+rVV10 relaxation of a slab, 5 runs (40 to 112 atoms): 31 to 402 s each on 16 vCPUs (AMD EPYC)."]}